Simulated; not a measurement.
{"film": "amorphous In–Ga–Zn oxide (In:Ga:Zn = 1:2:1)", "defect": "one added Cl", "series": "Added Cl atoms in amorphous In–Ga–Zn oxide (In:Ga:Zn = 1:2:1), from site to site", "method": "Plane-wave PAW DFT in our DFT code, at the one k-point (¼, ¼, ¼) and at the film's own fixed lattice. r²SCAN found the structures, with the middle of a smooth cutoff at 330 eV in the searches and then at 540 eV. HSE06, DD-PBE0 and HISS are single points at those structures, at 510 eV. DD-PBE0 has 1/ε∞ = 0.287 of exact exchange, by the film's calculated ε∞, and HISS is a double range-separated hybrid. An even number of electrons was relaxed without spin, and then tested for a lower magnetic state in r²SCAN, but not in the hybrids. \"HSE06, relaxed\" is no single point, but has each structure converged again in HSE06. At each charge DFT relaxed starting structures about the site. Where a first round of those gave a form of the wanted sort, with an even number of electrons, a learned potential proposed more. The lowest form of that sort was taken, which needn't be the lowest in the cell. Where hops were searched, it then settled, step by step, into any lower minimum that it reaches with its charge kept, either over less than 0.2 eV or, if that minimum is no hop away, by a way no higher than its lowest hop. The film wasn't annealed about it. Only the ion Cl⁻ was searched, between the film's atoms or in the place of an O that it pushes out. The first starts lay within about 3.5 Å of the chosen O, and were followed wherever they relaxed to. A formation energy has the Fermi level at the same method's conduction edge, counts Cl from ½Cl₂ at rest, and has Kumagai and Oba's correction for a charge's images. The edges are from a 2×2×2 mesh through Γ. Electrons that spread over more than a quarter of the atoms are the band's, and give no value. Atoms' charges and spins, lengths and harmonic wavenumbers are r²SCAN's, the last with all but the defect's own atoms held. A free energy adds the ideal gases, those atoms' modes and an O₂'s spin states, less the chosen O's three modes for each O of the film that those atoms include or replace, and no other change in the film's vibrations or edges. To see whether the glass itself had relaxed, each of r²SCAN's forms was undone and relaxed, which can miss a gain. A form one hop away wasn't, and may include one. It's the end of a hop that was recorded, and others may end lower. In, Ga and Zn count as bonded to O, F or N within 2.65, 2.35 and 2.5 Å, and to Cl within 0.35 more. Two anions are bonded within 2.1 Å, or 2.3 with Cl. A metal's count of O leaves out an added O₂. Its bond to O is broken or made if it passes that length by 0.15 Å on both sides. Coordinates are in Å from the middle of the defect's anions, or from the O that has most of a lone hole, as are a form's distances to the chosen site and to other forms. The film's change leaves out any atom that is added or taken out, with its bonds.", "film's_making": "The film is modelled by 8 cubic, periodic and stoichiometric cells of 171 atoms, with no surface and no hydrogen of their own. A learned potential cooled each from a melt, at 10 K/ps from 1,900 to 700 K, at no pressure. r²SCAN relaxed the cells to zero pressure, though a cube keeps a shear stress of about 1 GPa, and aged them: it put a vacancy (neutral, and +2) or a proton at each O, or a hydride beside each metal atom, relaxed, undid that and relaxed again, and kept any form that was over 0.04 eV lower with no O–O or metal–metal bond. A wider search can still find lower ones. A sputtered or ALD film isn't made so, and its structure may differ.", "known_errors": "At 30 sites of ten such defects in three compositions, r²SCAN's search was repeated with up to twice the starts and other random shakes. Of their 55 forms, 51 kept their energy within 0.05 eV. The other four differed by 0.3 to 0.5 eV (20 to 35% of r²SCAN's mean gap), two each way, so a search can miss a lower form. In cells four times as large, relaxed again in r²SCAN at the lower cutoff and with no new search, 55 formation energies moved by 0.13 eV, and 39 levels by 0.12 (root mean squares; both about 9% of that gap). Those of charged added O, of two holes and of two trapped electrons moved by up to 0.5. At the same structures, 16 r²SCAN levels differed in VASP by 0.04 eV, and 47 formation energies by 0.08 (root mean squares; 3 and 6% of that gap).", "lab_check": "No energy or level of this defect in an amorphous film was compared with a measurement, so those and their trends with composition are unchecked. In crystals, the enthalpies of making ZnCl₂, GaCl₃ and InCl₃ from their metals' oxides and Cl₂, with O₂ given off, were compared with measured ones, at 298 K and with r²SCAN's harmonic modes. HSE06's were 0.06 eV off for each Cl (a root mean square; 25% of these small enthalpies), within our bar of 0.2 eV, r²SCAN's 28%, DD-PBE0's 24% and HISS's 9%. HSE06's changes between metals were off by 12% of the measured changes, within our bar of 50%. None has dispersion, which would lower these open crystals, so errors may cancel there. HSE06's gap of amorphous InGaZnO₄ is 21% under measured ones, and DD-PBE0's and HISS's are 8 to 9% over.", "cell": {"atoms": "In18 Ga36 Zn18 O99", "side_Å": 13.02, "film's_density_g/cm³": 5.66}, "site": "cell 6, site 161, an O that was chosen at random, apart from its cell's others", "cell's_gap_eV": {"r²SCAN": 1.63, "HSE06": 2.75, "DD-PBE0": 3.81, "HISS": 3.72, "HSE06, relaxed": 2.82}, "calculated_static_permittivity_in_the_correction": 12.2, "charges": [{"charge": "−1", "starting_structures": "54", "it_is": "a chloride ion", "its_anions": [{"atom": "Cl", "its_metals_(and_how_many_O_each_has)": "Zn at 2.31 Å (4 O), In at 2.96 Å (5 O), In at 2.99 Å (6 O)", "Bader_charge_e": -0.7}], "from_the_chosen_site_Å": 6.11, "film's_change": {"furthest_move": "O by 2.18 Å", "move_over_0.5_Å": "9 O, 1 Zn, 1 Ga and 2 In", "bonds_broken": "3 In–O, 1 Ga–O and 2 Zn–O", "bonds_made": "4 In–O, 4 Ga–O and 2 Zn–O"}, "atoms_within_3.5_Å_xyz": "Cl 0.00 0.00 0.00; Zn -0.51 -2.24 -0.23; In 1.11 -1.18 2.48; O 0.57 0.78 2.82; In 2.92 0.42 -0.49; O -1.18 1.70 -2.24; Ga 0.20 0.71 -2.98; Ga -3.01 -0.43 0.49; O -2.45 -1.73 -0.74; O 1.93 0.16 -2.44; O 2.78 -0.39 1.44; O 0.65 -2.88 1.33; O 2.29 2.31 0.32; O -3.02 1.33 -0.13; O -2.37 -0.79 2.17; O -0.80 3.15 0.68; Ga -0.52 3.07 -1.15; O 0.91 -2.91 -1.41; O -0.41 -1.00 -3.20; Ga 1.71 2.08 2.09; Zn -1.25 0.66 3.16", "its_own_atoms'_wavenumbers_cm⁻¹": [245, 186, 146], "formation_energy_eV": {"r²SCAN": -1.77, "HSE06": -1.66, "DD-PBE0": -2.15, "HISS": -2.06, "HSE06, relaxed": -1.71}, "of_which_the_images'_correction_in_r²SCAN_eV": 0.12, "to_add_for_a_free_energy_eV": {"against": "1 bar of Cl₂"}}], "note_on_the_runs": "A run of rough relaxations has up to four, with the time of all and the steps of the longest.", "run_times": ["rough r²SCAN relaxations of a search, in our DFT code, 17 runs (171 to 172 atoms): 104 to 1,503 s each on 4 vCPUs (AMD EPYC, Intel Xeon).", "relaxations with a learned potential, and not DFT (172 atoms): 7 s on one shared H100.", "r²SCAN relaxation and single point, in our DFT code, 3 runs (171 to 172 atoms): 253 to 349 s each on 8 vCPUs (AMD EPYC, Intel Xeon).", "single points in HSE06, DD-PBE0, HISS, with the search for lower states, in our DFT code (172 atoms): 76 s on one H100.", "HSE06 relaxation and single point, in our DFT code (172 atoms): 48 s on one H100.", "r²SCAN force constants by finite differences, in our DFT code, 2 runs (171 to 172 atoms): 308 to 363 s each on 8 vCPUs (AMD EPYC, Intel Xeon).", "the molecule Cl₂ in each method, with its modes, in our DFT code (2 atoms): 184 s on 8 vCPUs (Intel Xeon).", "rough r²SCAN relaxations of a search, in our DFT code (171 atoms): 49 s on 8 vCPUs (AMD EPYC).", "single points in HSE06, DD-PBE0, HISS, with the search for lower states, in our DFT code (171 atoms): 40 s on one H200.", "HSE06 relaxation and single point, in our DFT code (171 atoms): 26 s on one H200.", "single points in r²SCAN, HSE06, DD-PBE0, HISS, with the search for lower states, in our DFT code (171 atoms): 139 s on one H200.", "single points in HSE06, with the search for lower states, in our DFT code (171 atoms): 38 s on one H200."]}